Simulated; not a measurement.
{"property": "how strain changes a hop's barrier", "host": "zircon-type HfSiO4", "formula": "HfSiO4", "defect": "Cl on a site of O paired with a vacancy of O", "symbol": "Cl_O–v_O", "method": "Plane-wave PAW DFT, in a supercell of 180 sites with one k-point away from Γ, Gaussian smearing of 0.01 eV and no symmetry, at 0 K and without vibrations, dispersion or spin–orbit coupling. The starts are the lowest form and the highest saddle of the lowest path for long-range travel that a search with elastic bands had found in r²SCAN, without strain and with an older build. That path keeps the vacancy within 4.2 Å of the guest. r²SCAN relaxed the atoms to 0.005 eV/Å without strain, and to 0.01 at each strain of the series. The saddle, to twice those forces, came from a minimum-mode search that tested its curvature and order once but not its ends, and was mostly followed by relaxations across that mode and our own Newton steps along it. HSE06, PBEsol and DD-r²SCAN each moved the atoms again, without strain. Each method has its own lattice and elastic constants, and its cutoff's middle is 570 eV in r²SCAN, 510 eV in HSE06, 510 eV in PBEsol and 570 eV in DD-r²SCAN. DD-r²SCAN is a dielectric-dependent global hybrid on r²SCAN, whose 26.9% of exact exchange is the inverse of r²SCAN's optical permittivity. Each relaxed cell was searched for lower electronic states. A strained one starts from the unstrained structure and magnetic order, so another form may come lower under strain. Dipoles come from the stress less the perfect supercell's, averaged over the defect's own symmetry. Charged formation energies have Kumagai and Oba's correction, with r²SCAN's static permittivity and its slope in the strain. Their dipoles take the band edge's own slope, in place of the program's estimated offset. A barrier is a plain difference of energies.", "known_error": "This kind missed its check against measurements. The main methods missed five measured migration volumes, all small, by 93% of their mean size on average. Only one was in a host with a gap, germanium, where r²SCAN has the right sign but over twice the size. No saddle's anisotropy was checked. A migration volume can depend on the supercell's size, mostly in oxides and Ge. In r²SCAN a larger supercell changed 13 of 77 migration volumes by over 10% and 0.5 Å³, with a median of 19% among those. Ten of them were among the 32 in oxides, and two among the five in Ge.", "definitions": "Strain and stress are positive in tension. The conventional cell's a lies along x and its b in the plane of x and y, and tensors are listed as xx, yy, zz, yz, xz and xy. The elastic dipole is minus the formation energy's slope in the strain, with the atoms' chemical potentials fixed. The relaxation volume is that energy's slope in the pressure, where 1 Å³ is 6.24 meV/GPa. It's the crystal's change of volume at a fixed number of sites. An atom's listed neighbours are only its nearest, and may leave out bonds that are over about a tenth longer. So these volumes and the series leave out the new site that a vacancy's atom may take elsewhere, which its formation volume and enthalpy would include. A charged defect's values depend on where its electrons go, and have the Fermi level tied to the valence band's top unless they name the conduction band. Where a strain splits either edge, dipoles and slopes take its mean. The barrier is the saddle's energy over the lowest form's, which needn't lie beside it, and leaves out the defect's formation. The migration dipole is the saddle's less the mean over the lowest form's orientations, and a positive migration volume means that pressure raises the barrier. Under biaxial strain the crystal is a film on the named plane with a free face, and under uniaxial stress a bar along the named direction with free sides, both by linear elasticity. Slopes are for the printed orientation under each equivalent plane or direction. The series takes at each sign the one that lowers the energy most, as if the defect could turn, and does so for the form and the saddle separately, so it gives the easiest copy of this hop, which needn't be enough for long-range travel. The barrier's slopes hold only while a strain splits the lowest form's orientations by less than kT.", "notes": ["This charge needn't be the stable one at a given Fermi level.", "PBEsol has no value for the saddle, since its spin was shared out differently.", "In r²SCAN the search for lower electronic states lowered the saddle by 0.11 eV, and the values are for that lower state."], "host_crystal": {"space_group": "I4_1/amd", "a_b_c_Å": {"r²SCAN": [6.581, 6.581, 5.971], "HSE06": [6.591, 6.591, 5.958], "PBEsol": [6.582, 6.582, 5.965], "DD-r²SCAN": [6.552, 6.552, 5.937]}, "volume_per_atom_Å3": {"r²SCAN": 10.78, "HSE06": 10.78, "PBEsol": 10.77, "DD-r²SCAN": 10.62}, "bulk_modulus_GPa": {"r²SCAN": 235, "HSE06": 231, "PBEsol": 226, "DD-r²SCAN": 248}, "elastic_constants_in_r²SCAN_GPa": {"C11": 448, "C12": 69, "C13": 156, "C33": 501, "C44": 117, "C66": 53}, "band_gap_eV": {"r²SCAN": 5.99, "HSE06": 7.24, "PBEsol": 5.37, "DD-r²SCAN": 8.67}, "gap_under_pressure_meV_per_GPa": {"r²SCAN": 24.8, "HSE06": 24.6, "PBEsol": 22.8, "DD-r²SCAN": 24.3}}, "lowest_form": {"charge": 1, "net_spin_μB": 0, "structure_in_r²SCAN": {"point_group_within_0.1_Å": "m", "in_words": "One Cl has 1 Si at 2.17 Å and 2 Hf at 2.48 to 2.53 Å, and lies 0.17 Å from a site of O, which in the perfect crystal has 3 neighbours at a mean 2.00 Å. A site of O, which in the perfect crystal has 3 neighbours at a mean 2.00 Å, is empty, with 1 Si at 1.29 Å, 1 Hf at 2.19 Å and 1 Hf at 2.44 Å from its middle. The host's other largest moves are Si by 0.78 Å.", "nearest_atoms_Å": ["Cl 0.00 -1.18 0.08", "Si 0.00 0.73 1.13", "Hf 0.00 3.33 -0.45", "Hf 0.00 -0.05 -2.19", "Hf 0.00 -3.58 -0.52"]}, "Bader_charges_and_volumes_in_r²SCAN": "Cl -0.76 e and 19.4 Å³; the perfect host's Hf +2.81 e and 9.4 Å³; the perfect host's O -1.53 e and 13.1 Å³; the perfect host's Si +3.32 e and 2.8 Å³", "elastic_dipole_eV": {"r²SCAN": [-2.5, 19.0, 8.8, 7.2, 0.0, 0.0], "HSE06": [-2.6, 18.8, 9.1, 7.1, 0.0, 0.0], "PBEsol": [-3.1, 16.8, 7.5, 6.7, 0.0, 0.0], "DD-r²SCAN": [-2.8, 20.2, 9.4, 7.6, 0.0, 0.0]}, "relaxation_volume_Å3": {"r²SCAN": 5.7, "HSE06": 5.8, "PBEsol": 5.0, "DD-r²SCAN": 5.7}, "relaxation_volume_with_the_Fermi_level_at_the_conduction_band_Å3": {"r²SCAN": 9.7, "HSE06": 9.7, "PBEsol": 8.6, "DD-r²SCAN": 9.6}}, "saddle": {"charge": 1, "net_spin_μB": 0, "structure_in_r²SCAN": {"point_group_within_0.1_Å": "1", "in_words": "One Cl has 1 Si at 2.14 Å and 2 Hf at 2.42 to 2.56 Å, and lies 0.49 Å from a site of O, which in the perfect crystal has 3 neighbours at a mean 2.00 Å. One O lies between the sites, with 2 Si at 1.81 to 1.93 Å and 1 Hf at 2.12 Å. A site of O, which in the perfect crystal has 3 neighbours at a mean 2.00 Å, is empty, with 1 Si at 1.56 Å and 2 Hf at 2.20 to 2.34 Å from its middle. A site of O, which in the perfect crystal has 3 neighbours at a mean 2.00 Å, is empty, with 1 Si at 1.21 Å and 2 Hf at 2.21 to 2.35 Å from its middle. The host's other largest moves are Si by 0.54 Å. The largest moments, in μB, are -0.27 on Si, 0.22 on Si, 0.13 on Hf and -0.10 on Hf.", "nearest_atoms_Å": ["Cl 1.97 -0.52 -0.88", "O -0.47 0.24 0.10", "Si 1.14 1.04 0.33", "Si -1.65 0.73 -1.34", "Hf -1.87 0.84 1.58", "Hf -1.77 -2.63 0.05", "Hf 1.56 0.78 3.12", "Hf 1.49 -2.81 -1.48", "Hf 1.52 0.82 -3.02"]}, "Bader_charges_and_volumes_in_r²SCAN": "Cl -0.73 e and 17.8 Å³; O -1.55 e and 13.1 Å³", "elastic_dipole_eV": {"r²SCAN": [-2.0, 21.1, 5.2, 3.8, -2.3, -1.7], "HSE06": [-2.1, 21.3, 5.2, 3.7, -2.4, -1.6], "DD-r²SCAN": [-3.8, 22.1, 5.5, 4.1, -2.5, -1.8]}, "relaxation_volume_Å3": {"r²SCAN": 5.8, "HSE06": 6.0, "DD-r²SCAN": 5.3}, "relaxation_volume_with_the_Fermi_level_at_the_conduction_band_Å3": {"r²SCAN": 9.8, "HSE06": 9.9, "DD-r²SCAN": 9.2}}, "hop": {"largest_moves_between_its_ends": "O by (2.0, 1.4, 1.6) Å", "barrier_eV": {"r²SCAN": 4.2, "HSE06": 4.35, "DD-r²SCAN": 4.54}, "migration_dipole_eV": {"r²SCAN": [-10.3, 12.9, -3.6, 3.8, -2.3, -1.7], "HSE06": [-10.2, 13.2, -4.0, 3.7, -2.4, -1.6], "DD-r²SCAN": [-12.5, 13.3, -4.0, 4.1, -2.5, -1.8]}, "migration_volume_Å3": {"r²SCAN": 0.1, "HSE06": 0.2, "DD-r²SCAN": -0.4}, "slopes_of_the_barrier": {"meV_per_%_of_biaxial_strain": {"(0 0 1)": {"r²SCAN": -48, "HSE06": -54, "DD-r²SCAN": -32}}, "meV_per_%_of_strain_under_uniaxial_stress": {"[1 0 0]": {"r²SCAN": 99, "HSE06": 97, "DD-r²SCAN": 121}, "[0 1 0]": {"r²SCAN": -145, "HSE06": -149, "DD-r²SCAN": -151}}}, "classical_rates_with_an_assumed_prefactor_of_1e13_per_s": {"at_400_°C": {"log10_of_hops_per_s": {"r²SCAN": -18.4, "HSE06": -19.5, "DD-r²SCAN": -21.0}, "factor_at_1_GPa_of_pressure": {"r²SCAN": 0.99, "HSE06": 0.98, "DD-r²SCAN": 1.0}, "range_of_the_methods_in_decades": 2.6}}}, "agreement_of_the_methods": "Each of the defect's volumes and slopes has 3 to 4 methods. Of the 7 that aren't close to zero, they agree on every sign, and their range is a median 11% of the largest size.", "series_in_r²SCAN": {"hydrostatic_pressure": {"volume_change_%": [-1.5, 0.0, 1.5], "pressure_GPa": [3.67, 0.0, -3.39], "lowest_form": {"mean_distance_from_Cl_to_its_1_nearest_Si_Å": [2.163, 2.175, 2.187], "mean_distance_from_an_empty_site_of_O_to_its_neighbours_Å": [1.949, 1.97, 1.992]}, "saddle": {"mean_distance_from_Cl_to_its_1_nearest_Si_Å": [2.129, 2.14, 2.151], "mean_distance_from_an_empty_site_of_O_to_its_neighbours_less_any_that_has_left_its_site_Å": [1.956, 1.978, 1.998]}, "barrier_eV": [4.194, 4.197, 4.189]}, "biaxial_strain_on_(0 0 1)": {"strain_%": [-2.0, -1.0, 0.0, 1.0, 2.0], "stress_GPa": [-9.27, -4.41, 0.0, 3.98, 7.53], "volume_change_per_unit_strain": 1.38, "lowest_form": {"mean_distance_from_Cl_to_its_1_nearest_Si_Å": [2.149, 2.162, 2.175, 2.187, 2.198], "mean_distance_from_an_empty_site_of_O_to_its_neighbours_Å": [1.956, 1.963, 1.97, 1.976, 1.982]}, "saddle": {"mean_distance_from_Cl_to_its_1_nearest_Si_Å": [2.128, 2.135, 2.14, 2.145, 2.151], "mean_distance_from_an_empty_site_of_O_to_its_neighbours_less_any_that_has_left_its_site_Å": [1.935, 1.955, 1.978, 2.0, 2.024]}, "barrier_eV": [4.213, 4.226, 4.197, 4.13, 4.026]}, "uniaxial_stress_along_[1 0 0]_unless_another_is_named": {"strain_%": [-1.0, 0.0, 1.0], "stress_GPa": [-4.13, 0.0, 3.83], "volume_change_per_unit_strain": 0.65, "lowest_form": {"direction": ["[1 0 0]", null, "[0 1 0]"], "mean_distance_from_Cl_to_its_1_nearest_Si_Å": [2.175, 2.175, 2.187], "mean_distance_from_an_empty_site_of_O_to_its_neighbours_Å": [1.973, 1.97, 1.979]}, "saddle": {"direction": ["[1 0 0]", null, "[0 1 0]"], "mean_distance_from_Cl_to_its_1_nearest_Si_Å": [2.14, 2.14, 2.146], "mean_distance_from_an_empty_site_of_O_to_its_neighbours_less_any_that_has_left_its_site_Å": [1.969, 1.978, 1.991]}, "barrier_eV": [4.204, 4.197, 4.158]}}, "run_times": ["r²SCAN relaxation and search for lower states of the perfect supercell, in the DFT code (180 atoms): 201 s on 16 vCPUs (AMD EPYC).", "r²SCAN relaxation and search for lower states, in the DFT code (179 atoms): 296 s on 16 vCPUs (AMD EPYC 9755).", "r²SCAN relaxations and searches for lower states under strain of the perfect supercell, in the DFT code, 4 runs (180 atoms): 239 to 641 s each on 16 vCPUs (AMD EPYC).", "r²SCAN relaxations and searches for lower states under strain, in the DFT code (179 atoms): 2,247 s on 16 vCPUs (Intel Xeon 6975P-C).", "r²SCAN saddle search and search for lower states, in the DFT code (179 atoms): 4,320 s on 16 vCPUs (AMD EPYC 9755).", "r²SCAN saddle searches and searches for lower states under strain, in the DFT code (179 atoms): 12,336 s on 16 vCPUs (Intel Xeon 6975P-C).", "HSE06 relaxation and search for lower states of the perfect supercell, in the DFT code (180 atoms): 38 s on one H200.", "HSE06 relaxation and search for lower states, in the DFT code (179 atoms): 43 s on one H100.", "HSE06 saddle search and search for lower states, in the DFT code (179 atoms): 243 s on one H100.", "PBEsol relaxation and search for lower states of the perfect supercell, in the DFT code (180 atoms): 111 s on 8 vCPUs (AMD EPYC).", "PBEsol relaxation and search for lower states, in the DFT code (179 atoms): 212 s on 8 vCPUs (AMD EPYC 9755).", "PBEsol saddle search and search for lower states, in the DFT code (179 atoms): 3,331 s on 8 vCPUs (AMD EPYC 9755).", "DD-r²SCAN relaxation and search for lower states of the perfect supercell, in the DFT code (180 atoms): 55 s on one H200.", "DD-r²SCAN relaxation and search for lower states, in the DFT code (179 atoms): 76 s on one H100.", "DD-r²SCAN saddle search and search for lower states, in the DFT code (179 atoms): 417 s on one H100."]}